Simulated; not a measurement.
{"formula": "NbP2", "space_group": "C2/m", "property": "Raman spectrum", "method": {"name": "harmonic modes at Γ, from force constants by perturbation theory in r²SCAN", "program": "The DFT code, with our own scripts for the modes and their symmetries", "known_error": "In our tests on 8 metals, half of 23 measured Raman lines were met within 2.1%, but three were 13 to 15% off."}, "notes": ["Only a few kinds of bond are examined in naming a mode's motion, so it may also stretch others.", "The lines' areas aren't calculated.", "The k-points can move a metal's low modes far: in our tests a denser mesh raised one by half in one metal, and made a large imaginary one real in another."], "caution": "Some of these results are doubtful; see the notes after them.", "structure": {"cell": {"a": 8.874, "b": 3.294, "c": 7.558, "beta": 119.06}, "sites": [["Nb", "4i", 0.1598, 0, 0.2008], ["P", "4i", 0.1332, 0, 0.5265], ["P", "4i", 0.4032, 0, 0.0988]], "relaxed_in": "r²SCAN", "starting_structure": "a calculated one from the Materials Project"}, "values": {"lines_allowed_by_symmetry": 9, "strongest_line_cm-1": null, "strongest_line_percent_of_area": null, "strongest_line_efficiency_1e-9_per_cm_per_sr": null, "total_efficiency_1e-9_per_cm_per_sr": null, "lines": [{"frequency_cm-1": 175, "symmetry": "Ag", "kinetic_energy_and_motion": "Nb 61%, P 39%"}, {"frequency_cm-1": 199, "symmetry": "Bg", "kinetic_energy_and_motion": "Nb 72%, P 28%"}, {"frequency_cm-1": 256, "symmetry": "Bg", "kinetic_energy_and_motion": "P 93%"}, {"frequency_cm-1": 258, "symmetry": "Ag", "kinetic_energy_and_motion": "Nb 74%, P 26%"}, {"frequency_cm-1": 265, "symmetry": "Bg", "kinetic_energy_and_motion": "P 79%, Nb 21%"}, {"frequency_cm-1": 303, "symmetry": "Ag", "kinetic_energy_and_motion": "P 57%, Nb 43%; stretches Nb–P"}, {"frequency_cm-1": 356, "symmetry": "Ag", "kinetic_energy_and_motion": "P 97%; turns P₂ groups"}, {"frequency_cm-1": 386, "symmetry": "Ag", "kinetic_energy_and_motion": "P 85%, Nb 15%; stretches Nb–P"}, {"frequency_cm-1": 440, "symmetry": "Ag", "kinetic_energy_and_motion": "P 96%; stretches P–P"}], "optical_modes_by_where_symmetry_allows_them": {"Raman": "6Ag + 3Bg", "infrared": "2Au + 4Bu"}}, "ground_state": {"method": "r²SCAN", "program": "dft", "energy_above_hull_meV_per_atom": 0, "magnetic_order": "none"}, "notes_on_the_results": {"notes": ["In r²SCAN the crystal has no gap, so any laser would be in resonance.", "A separate calculation of its harmonic spectrum, by frozen waves, found no imaginary mode at its own wavevectors."]}, "run_times": {"this_property": ["r²SCAN DFPT Γ-point phonons with their ground state (6 atoms, 960 k-points): 7.0 min on 16 vCPUs (AMD EPYC)."]}}